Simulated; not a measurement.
{"defect": "a dangling bond on O, backed by two Hf", "passivant": "H", "place": "1.4 Å into the amorphous HfO₂ from interface 2, monolayer WSe₂ over amorphous HfO₂", "stack": "amorphous HfO₂ on monolayer WSe₂", "series": ["H on the dangling bonds in a stack of amorphous HfO₂ on monolayer WSe₂"], "model": "The clean cell has 210 atoms and is 13.2 × 11.4 Å in the plane. It repeats 6 Å of monolayer WSe₂ and 14 Å of amorphous HfO₂, with no vacuum. The periodic stack alternates unstrained monolayer WSe₂ with amorphous HfO₂, whose outermost O atoms are 12 Å apart, across van der Waals gaps. Two Se atoms have weak bonds, of 3.2 and 3.3 Å, to exposed Hf. The oxide's faces have 2.7 hydroxyl groups per nm². The oxide was melted and quenched alone, between flat walls, on the learned potential NEP89, and then annealed on the learned potential PET-MAD, while a restraint kept the film from polarising along the normal. This one was chosen from 8 that r²SCAN+rVV10 relaxed, by their energies, gaps, built-in fields and odd coordinations. r²SCAN+rVV10 aged it by keeping whichever of 126 local disturbances lowered it, and relaxed its atoms and its period. It is one model of many possible local structures.", "method": "Plane-wave PAW DFT in our DFT code, with waves that fade out about a cutoff of 510 eV and end at 561, the one k-point (¼, ¼, ¼) and 0.01 eV of Gaussian smearing. The meta-GGA r²SCAN and the screened hybrid HSE06 each relaxed all the atoms, at a fixed lattice. In this stack r²SCAN has rVV10 and HSE06 has D3(BJ), and the others have no dispersion. In the model that corrects for periodic images, the sheet has its bulk crystal's permittivities over one layer's spacing, and a further 0.6 Å of vacuum, with smoothed edges, parts it from the insulator on each side. That width was fitted to the far atoms' potentials in 58 charged states of such stacks with glasses, and in five with h-BN. The learned potential PET-MAD, which knows no charge, relaxed 9 starts of the bare defect and 13 with the passivant, and proposed their forms. Rough neutral single points, and then the relaxed states' orbitals, suggested which charges could be stable with the Fermi level between about -1.6 and 3.3 eV on HSE06's scale below. No charge past ±4 was tried, nor past ±2 in a cell that differs from the clean one only by an O atom or an added H. r²SCAN relaxed the likeliest forms, and any that were built by rule, with the charge +1, 0 or −1 when bare and 0 with the passivant. In each charge that the passivated one held, it also relaxed any new form among the lowest two that another learned potential found from those forms and 32 or more distortions. HSE06 relaxed the lowest of them, and further starts. Each charge's lowest state was then solved again with a free spin and a search for lower electronic states. A charge counts only if it stays at the defect, and its periodic images are removed by this study's own solution of Komsa and Pasquarello's model for layered dielectrics. The single points are only of the charges that HSE06 holds. So small a cell can't show a shallow level. A layer's band edges are calculated apart, in the same functional on a k-mesh, and lined up by the potential at its inner atoms. They are the bulk material's, and lack a thin layer's confinement, though a monolayer's are those of the lone sheet. A crystal's have r²SCAN's shift from spin–orbit coupling, which nothing else has, and a glass's lie in the tails of its bands. No energy has vibrations or temperature.", "known_errors": "Against 10 measured activation energies of H₂'s reaction with dangling bonds and of the H's loss, with zero-point terms, HSE06 was 0.35 eV off on average (16% of their size). That missed our marks, but beat predicting no change between like cases. The others' mean misses were: HISS 0.36 eV (17%), r²SCAN 0.39 eV (18%). At the Si and Ge of a channel, its barriers counted from H₂ in the gas were on average 0.33 eV too low (21%), and its energies to free an H atom 0.48 eV too high (18%). Some of the measured barriers count from H₂ dissolved in the oxide, which could move that first error by 0.1 eV (6%) either way. Those are all in Si, SiGe, SiC or SiO₂, and no other material's, passivant's or step's energy was checked. r²SCAN's anharmonic X–H stretches were on average 2.6% from 12 measured ones, some of them on free surfaces. That failed our check, as it did no better between like cases than predicting no change. Against 10 measured levels of dangling bonds at Si and SiC under SiO₂, HSE06 was 0.58 eV off on average (28% of the gap). That failed our check, as it did no better between like cases than predicting no change. On Si its +1/0 levels were on average 0.31 eV too low (28%), and its 0/−1 levels 0.13 eV too high (12%). On SiC those of a C adatom over a second-layer C, which may not be the measured centre, were 2.01 eV too high (62%). Against 46 measured levels of main-group defects in bulk crystals, placed in the middle of such stacks' channels, HSE06 gave a value for 43, and was 0.13 eV off on average (7% of the gap). That missed our marks, but beat predicting no change between like cases. Against 24 measured levels of transition metals placed likewise, HSE06 was 0.18 eV off on average (13% of the gap). That passed our check. Against 9 measured levels in insulators, which are less surely assigned, HSE06 gave a value for 7, and was 0.54 eV off on average (8% of the insulator's calculated gap), mostly too low. That missed our marks, but beat predicting no change between like cases. Against 36 measured valence offsets at insulators, HSE06 was 0.73 eV off on average (36% of their size), mostly too low. That missed our marks, but beat predicting no change between like cases. HSE06's isotropic hyperfine couplings were a median of 22% from 9 measured ones. That missed our marks, but beat predicting no change between like cases. A 4×4 k-mesh moved r²SCAN's formation energies of seven defects by up to 0.03 eV (about 1%) in a stack on Si that is 12 Å wide, and a Si vacancy's by 0.18 eV (about 5%) in one of 11 Å. The search for forms had one round unless the method says two, and it can miss a lower one, above all in a glass. After one round, a harder search put some charge over 0.1 eV lower in r²SCAN in 18 of 70 random defects, by 0.55 eV on average (19% of those formation energies) and up to 1.3. After two, a third round did so in 8 of 50 others, by 0.47 eV on average (23% of those formation energies) and up to 1.0. A state with fewer than two unpaired electrons had our DFT code's light search for lower electronic states, and its standard one lowered none of 180 such states. In 139 defects, VASP's r²SCAN levels on the same structures differed by 0.02 eV on average (0.8% of the first layer's HSE06 gap). In 73 cases drawn at random, a wider search from another seed found a passivated form over 0.1 eV lower in r²SCAN for 21, by up to 3.44 eV (74% of its binding energy). In 69 cases, VASP's r²SCAN binding energy on the same structures differed by 0.03 eV on average (0.5%).", "notes": ["The passivated site is the clean stack's own, which was built round this H.", "In each charge the search preferred forms in which the passivant stays as a cap on that atom. One with other bonds can be lower.", "The lone interstitial: In HSE06's charge +1 it brings the new bond O151–H211. In HSE06's charge −1 it brings the new bonds Hf71–H211, Hf72–H211 and Hf73–H211.", "Bare: The defect may have further levels in its own layer's wider gap, since a charge whose orbital lies in the bands of monolayer WSe₂ can't be kept on it here.", "Bare: A level within about 1 eV of an edge of amorphous HfO₂ may be that of a carrier which the glass traps by itself, beside the defect.", "Bare: At a level outside the gap of monolayer WSe₂, one of the two charges would in time give its carrier to those bands. It stays at the defect here, since this thin cell's gap is wider or its own atoms hold it.", "With the passivant: No other charge was run, as no form had an orbital at the defect that could take one in that range. This cell can't show a shallow level.", "With the passivant: The defect may have further levels in its own layer's wider gap, since a charge whose orbital lies in the bands of monolayer WSe₂ can't be kept on it here."], "conventions": "Edges, levels and orbitals count from each functional's own valence edge of monolayer WSe₂, where that layer comes nearest to the bare defect, though a lone interstitial inside that layer counts from the edge at its own place. A built-in field makes that edge vary with depth, which moves any energy that changes the charge. A binding energy is what it takes to remove the passivant, and a reaction energy is negative where passivation gives energy off. An energy at an edge or at mid-gap has the Fermi level there in monolayer WSe₂, and each defect in its lowest held charge. Atoms keep their numbers in the clean stack, added ones follow those, and z runs across the layers. Each near atom is at its periodic image nearest the defect, so a bond may cross the cell's edge. An IAO charge is an atom's charge in our DFT code's intrinsic atomic orbitals.", "band_edges_eV": {"HSE06": {"monolayer WSe₂": {"valence": 0.0, "conduction": 1.75}, "amorphous HfO₂": {"valence": -2.29, "conduction": 3.27}}, "HISS": {"monolayer WSe₂": {"valence": 0.0, "conduction": 1.82}, "amorphous HfO₂": {"valence": -2.81, "conduction": 3.54}}, "TASK": {"monolayer WSe₂": {"valence": 0.0, "conduction": 1.49}, "amorphous HfO₂": {"valence": -1.83, "conduction": 3.48}}, "r²SCAN": {"monolayer WSe₂": {"valence": 0.0, "conduction": 1.41}, "amorphous HfO₂": {"valence": -1.78, "conduction": 2.64}}}, "binding_energy_eV": {"against a free H atom": {"with both in charge 0": {"HSE06": 5.4, "HISS": 5.48}, "at the valence edge": {"HSE06": 4.24, "HISS": 4.3, "r²SCAN": 3.95}, "at mid-gap": {"HSE06": 3.37, "HISS": 3.39, "r²SCAN": 3.24}, "at the conduction edge": {"HSE06": 2.49, "HISS": 2.48, "r²SCAN": 2.54}}, "against interstitial H, as found at one place 5.3 Å into the amorphous HfO₂": {"at the valence edge, where HSE06 gives that the charge +1": {"HSE06": 1.21, "r²SCAN": 1.22}, "at mid-gap, where HSE06 gives that the charge +1": {"HSE06": 1.21, "r²SCAN": 1.22}, "at the conduction edge, where HSE06 gives that the charge −1": {"HSE06": 0.78, "r²SCAN": 0.97}}}, "reaction_energy_at_mid-gap_eV": {"exchanging atoms with H₂ molecules": {"HSE06": -1.1, "HISS": -1.13, "r²SCAN": -0.91}}, "effect on the gap of monolayer WSe₂": {"bare, it has the charge −1 across the gap, as a fixed charge or an ionised acceptor; with the passivant, it is neutral across the gap": ["HSE06", "HISS", "r²SCAN"]}, "lowest_held_charges_as_the_Fermi_level_rises_through_that_gap": {"bare": {"HSE06": ["−1"], "HISS": ["−1"], "TASK": ["−1"], "r²SCAN": ["−1"]}, "passivated": {"HSE06": ["0"], "HISS": ["0"], "r²SCAN": ["0"]}}, "charge_transition_levels_eV": {"bare": {"0/−1": {"HSE06": -1.15, "HISS": -1.18, "TASK": -1.36}}, "passivated": "No deep level was found."}, "agreement_of_the_functionals": {"spread_of_the_binding_energy_at_mid-gap": "0.15 eV, or 4% of HSE06's binding energy", "all_give_the_reaction_with_the_elements_one_sign": true, "all_give_one_effect_on_the_gap": true}, "bare_at_mid-gap_in_HSE06": [{"charge": "−1", "net_spin_moment_mu_B": 0, "atoms": [{"atom": "O187", "bonds_angstrom": {"Hf92": 1.955, "Hf65": 1.959}, "bond_angles_degrees": [105.1], "iao_charge": -0.74, "iao_charge_in_the_clean_stack": -0.76}, {"atom": "Hf65", "bonds_angstrom": {"O190": 1.947, "O187": 1.959, "O125": 2.084, "O144": 2.085, "O177": 2.169, "O183": 2.651}, "iao_charge": 1.5, "iao_charge_in_the_clean_stack": 1.55}, {"atom": "O178", "bonds_angstrom": {"Hf95": 2.142, "Hf62": 2.2, "Hf67": 2.215}, "bond_angles_degrees": [91.1, 99.7, 163.4], "iao_charge": -0.83, "iao_charge_in_the_clean_stack": -0.86}], "broken_bonds_angstrom": {"Hf65–O178": 2.89}, "largest_move_of_a_host_atom_angstrom": {"within 5 Å": 0.32, "beyond": 0.13}, "included_correction_for_periodic_images_eV": 0.06}], "passivated_in_HSE06": [{"charge": "0", "net_spin_moment_mu_B": 0, "atoms": [{"atom": "O187", "bonds_angstrom": {"H207": 0.972, "Hf65": 2.094, "Hf92": 2.169}, "bond_angles_degrees": [98.0, 112.7, 115.4], "iao_charge": -0.76, "iao_charge_in_the_clean_stack": -0.76}, {"atom": "H207", "bonds_angstrom": {"O187": 0.972}, "iao_charge": 0.39, "iao_charge_in_the_clean_stack": 0.39}], "distances_across_the_defect_angstrom": {"O187–H207": 0.97}, "largest_move_of_a_host_atom_angstrom": {"within 5 Å": 0.01, "beyond": 0.01}, "included_correction_for_periodic_images_eV": 0.0, "near_atoms_angstrom": {"O187": [-0.47, 0.07, -0.09], "H207": [0.47, -0.07, 0.09], "Hf65": [-1.44, -1.56, -0.99], "Hf92": [-0.81, 1.52, -1.67], "O117": [2.38, -0.52, -0.51], "O108": [1.07, 2.14, -1.21], "O183": [-0.27, -0.17, -2.77], "O177": [-2.6, 0.13, -1.64], "O190": [-0.93, -3.07, 0.11], "O178": [0.73, -2.48, -2.0], "Se31": [-0.23, 1.64, 2.92], "Hf93": [2.94, 1.11, -1.4], "Se16": [1.4, -1.21, 2.92], "O164": [-2.24, 2.63, -0.81], "Se47": [-1.88, -1.2, 2.9], "Hf95": [2.68, -2.47, -0.97], "O125": [-3.35, -2.1, -0.18], "O144": [-2.02, -2.14, -2.85], "O112": [2.22, 0.76, -3.36]}}], "hydrogen's_vibrations_in_r²SCAN": {"charge": "0", "stretches_with_only_that_bond's_atoms_moving_per_cm": [{"bond": "O187–H207", "length_angstrom": 0.976, "with_H": {"harmonic": 3558, "anharmonic_fundamental": 3339}, "with_D": {"harmonic": 2590, "anharmonic_fundamental": 2474}}], "harmonic_modes_of_its_H_with_all_other_atoms_held_per_cm": [623, 888, 3460], "their_zero_point_energy_eV": {"H": 0.308, "D": 0.218}}, "run_times": ["r²SCAN relaxation in our DFT code, 31 runs (209 to 211 atoms): 117 to 1,973 s each on 16 vCPUs (AMD EPYC, AMD EPYC 9755, Intel Xeon, Intel Xeon 6975P-C).", "search of the defect's forms with the learned potential PET-MAD, 4 runs (209 to 211 atoms): 119 to 342 s each on 16 vCPUs (AMD EPYC).", "r²SCAN single point with a search for lower states in our DFT code, 6 runs (209 to 211 atoms): 213 to 1,483 s each on 32 vCPUs (AMD EPYC, AMD EPYC 9755, Intel Xeon).", "r²SCAN rough single points on the proposed forms in our DFT code, 7 runs (209 to 211 atoms): 80 to 481 s each on 16 vCPUs (AMD EPYC 9755, AMD EPYC 9R45, Intel Xeon, Intel Xeon 6975P-C, Intel Xeon Platinum 8259CL, Intel Xeon Platinum 8488C).", "HSE06 relaxation in our DFT code (210 atoms): 37 s on one H200.", "HSE06 single point with a search for lower states in our DFT code (210 atoms): 66 s on one H200.", "HSE06 relaxation in our DFT code, 4 runs (209 to 210 atoms): 28 to 87 s each on one H100.", "HSE06 single point with a search for lower states in our DFT code, 3 runs (209 to 210 atoms): 66 to 72 s each on one H100.", "HISS single point with a search for lower states in our DFT code, 3 runs (209 to 210 atoms): 95 to 107 s each on one H100.", "HISS single point with a search for lower states in our DFT code (210 atoms): 122 s on one H200.", "TASK single point with a search for lower states in our DFT code, 2 runs (209 atoms): 22 to 31 s each on one H100.", "TASK single point with a search for lower states in our DFT code (210 atoms): 364 s on 32 vCPUs (AMD EPYC).", "relaxations with a learned potential, and not DFT, 7 runs (210 to 211 atoms): 6 to 16 s each on one shared H100.", "r²SCAN displacements of hydrogen in our DFT code (210 atoms): 632 s on 16 vCPUs (AMD EPYC).", "HSE06 relaxation in our DFT code, 4 runs (211 atoms): 468 to 1,737 s each on 32 vCPUs (AMD EPYC, Intel Xeon).", "HSE06 single point with a search for lower states in our DFT code, 3 runs (211 atoms): 2,539 to 3,563 s each on 32 vCPUs (Intel Xeon)."]}